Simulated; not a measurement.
{"formula": "Cr2(PO4)I", "space_group": "P2_1/c", "property": "lattice thermal conductivity", "of": {"temperature_K": 300}, "method": {"name": "the phonons' Boltzmann equation with three-phonon, four-phonon and isotope scattering but none by spins, and wave-like tunnelling between branches, on forces from r²SCAN+U", "program": "The DFT code, phono3py 4.13 and FourPhonon 1.3, with our own scripts for the force constants", "known_error": "In our test of r²SCAN near 300 K on 44 crystals that are bonded in three dimensions, it lay typically 13% above single crystals' measured values and 50% above polycrystals', and one in ten was off by a factor of 2. None of those was a metal or a magnet, or held hydrogen."}, "notes": ["The crystal is taken as perfectly ordered, and any mixing of its elements on one kind of site, as in a solid solution, would usually lower the conductivity, and greatly if their masses differ widely.", "The conductivity is a mean over directions, for the perfect lattice as it is at 0 K, whether or not that survives to this temperature.", "The force constants were fitted to the forces in 36 randomly displaced supercells, with Born charges found by perturbation theory with PBEsol+U, on the crystal as relaxed in that, with a U of 2.8 eV on Cr.", "The strongest bonds set the cubic forces' share, which says little of a loosely held atom.", "The carriers' medians are weighted by the heat that each mode carries, and that of the free path needn't be the product of the other two. These medians follow whichever modes still carry the heat, so more scattering can raise them.", "Branches are counted from the lowest at each wavevector.", "The phonons' mesh has 147 wavevectors, and a listed mode's share of the heat is that of all its equivalent wavevectors together. The modes nearest Γ also stand for the longer waves that the mesh misses, so their shares, and those of the lowest frequencies, depend on the mesh.", "Tunnelling between branches is in the conductivity, and is left out of the shares of the heat and of the medians.", "The heat capacity and the diffusivity too are the vibrations' alone.", "Wavevectors q are in the reciprocal axes of the conventional cell.", "The values leave out spin–orbit coupling.", "The remaining notes are on the crystal's structure and ground state.", "In our tests on oxides, the gap in r²SCAN with a U missed measured ones by 0.5 eV on average, and was about as often too wide as too narrow.", "r²SCAN+U can choose the wrong magnetic order, or give one to a crystal that really has none."], "values": {"conductivity_W_per_m_K": 2.4, "conductivity_by_axis_W_per_m_K": {"a": 2.7, "b": 1.9, "c": 2.6}, "principal_conductivities_W_per_m_K": [1.9, 2.5, 2.7], "isotopically_pure_conductivity_W_per_m_K": 2.4, "conductivity_in_100_nm_grains_W_per_m_K": 2.0, "conductivity_by_axis_within_one_100_nm_grain_W_per_m_K": {"a": 2.1, "b": 1.7, "c": 2.3}, "frequency_below_which_heat_is_carried_in_100_nm_grains_cm-1": {"50%": 116, "90%": 291}, "percent_of_heat_by_the_lowest_three_branches_in_100_nm_grains": 21, "lattice_thermal_diffusivity_mm2_per_s": 1.2, "isochoric_heat_capacity_MJ_per_m3_K": 1.95, "heat_carriers": {"median_free_path_nm": 6.0, "median_speed_km_per_s": 2.0, "median_lifetime_ps": 4.1, "percent_of_heat_capacity_that_carries_half_the_heat": 3.5}, "frequency_below_which_heat_is_carried_cm-1": {"50%": 75, "90%": 272}, "percent_of_heat_by_frequency_cm-1": {"0 to 50": 34, "50 to 100": 20, "100 to 150": 14, "150 to 200": 12, "200 to 250": 8, "250 to 300": 5, "300 to 350": 2, "over 350": 5}, "percent_of_heat_by_branch": {"1": 16, "2": 9, "3": 4, "4": 7, "5": 9, "6": 4, "7 to 96": 51}, "modes_that_carry_the_most_heat": [{"branch": 5, "at": "q = (1/7, 0, 0)", "equivalent_wavevectors": 2, "frequency_cm-1": 44, "speed_km_per_s": 4.4, "lifetime_ps": 23, "percent_of_heat": 4.2}, {"branch": 2, "at": "q = (1/7, 0, 0)", "equivalent_wavevectors": 2, "frequency_cm-1": 19, "speed_km_per_s": 2.4, "lifetime_ps": 56, "percent_of_heat": 3.1}, {"branch": 1, "at": "q = (0, 0, 1/3)", "equivalent_wavevectors": 2, "frequency_cm-1": 22, "speed_km_per_s": 2.9, "lifetime_ps": 29, "percent_of_heat": 3.1}, {"branch": 1, "at": "q = (0, 1/7, 0)", "equivalent_wavevectors": 2, "frequency_cm-1": 16, "speed_km_per_s": 2.1, "lifetime_ps": 60, "percent_of_heat": 2.5}, {"branch": 1, "at": "q = (1/7, 0, 0)", "equivalent_wavevectors": 2, "frequency_cm-1": 16, "speed_km_per_s": 2.1, "lifetime_ps": 61, "percent_of_heat": 2.5}, {"branch": 1, "at": "q = (0, 1/7, 1/3)", "equivalent_wavevectors": 4, "frequency_cm-1": 27, "speed_km_per_s": 2.8, "lifetime_ps": 17, "percent_of_heat": 2.5}, {"branch": 4, "at": "q = (1/7, 1/7, 0)", "equivalent_wavevectors": 4, "frequency_cm-1": 47, "speed_km_per_s": 3.2, "lifetime_ps": 8.9, "percent_of_heat": 1.5}, {"branch": 1, "at": "q = (1/7, 0, −1/3)", "equivalent_wavevectors": 2, "frequency_cm-1": 26, "speed_km_per_s": 2.1, "lifetime_ps": 28, "percent_of_heat": 1.5}], "heat_capacity_weighted_anharmonic_linewidth_percent_of_frequency": 1.9, "cubic_forces_at_classical_thermal_displacements_percent_of_harmonic": 15, "four_phonon_percent_of_heat_carrying_phonons_scattering": 14, "tunnelling_percent_of_conductivity": 16}, "structure": {"cell": {"a": 6.418, "b": 6.333, "c": 12.581, "beta": 104.83}, "sites": [["Cr", "4e", 0.0399, 0.1494, 0.1014], ["Cr", "4e", 0.4094, 0.5088, 0.1063], ["P", "4e", 0.0737, 0.1306, 0.3771], ["O", "4e", 0.0347, 0.1647, 0.9375], ["O", "4e", 0.055, 0.1713, 0.2587], ["O", "4e", 0.0977, 0.0332, 0.6077], ["O", "4e", 0.3001, 0.0376, 0.4362], ["I", "4e", 0.5026, 0.0289, 0.1599]], "relaxed_in": "r²SCAN+U (U = 1 eV on Cr)", "starting_structure": "a calculated one from the Materials Project"}, "ground_state": {"method": "r²SCAN+U", "program": "dft", "energy_above_hull_meV_per_atom": 24, "magnetic_order": "antiferromagnetic"}, "notes_on_the_results": {"notes": ["The direction of the lowest principal value lies along b.", "The forces are those of the antiferromagnetic state that was calculated, at 0 K. Its spins or orbitals then have less symmetry than the crystal, so the fit averages the force constants over their domains, and misses the harmonic forces by 0.5%. Heat that the spins carry is left out, and so is their scattering of phonons. That scattering would lower the lattice's part, above all where the spins are disordered. In our test at 300 K, MnF₂, MnO and MnTe, and NiO and Fe₂O₃ with a U, came out at 0.7 to 1.4 times their measured conductivities, but Cr₂O₃ at 3.4 times.", "The conductivity would be 18% higher without four-phonon scattering, and unchanged in the relaxation-time approximation.", "Our own correction for the longest sound waves, which phono3py's mesh samples poorly, gives 10% of the conductivity.", "The grains' walls are taken to scatter every phonon. The conductivity in grains includes 0.39 W/(m K) of tunnelling, which was calculated again with the walls' scattering added to the modes' widths. The values by axis within one grain include tunnelling.", "Tunnelling isn't calculated again for the mean values without four-phonon scattering and with one isotope of each element, but is held at 0.39 W/(m K).", "By the fitted force constants, the lowest optical mode at Γ is 38 cm⁻¹, moving the atoms mostly along b, with 98% of its kinetic energy on I; and the lowest mode of the waves that double the cell, at q = (0, 0, 1/2), is 29 cm⁻¹, with 75% of its kinetic energy on I and 13% on Cr. Under 40 cm⁻¹ the fit can be off by tens of cm⁻¹, and can hide a weak instability. A mode can be low because its atoms are heavy, so these shares needn't show which atom is held most loosely.", "A separate calculation of its harmonic spectrum, by frozen waves, found no imaginary mode at its own wavevectors."]}, "run_times": {"this_property": ["Drawing of randomly displaced supercells: 8 s on 4 vCPUs (AMD EPYC).", "r²SCAN+U single point, 38 runs (spin-polarised): from 56 s (192 atoms, 2 k-points) to 19 min (320 atoms, 4 k-points) on 16 vCPUs, summing to 3.7 h.", "r²SCAN+U single point, 2 runs (320 atoms, 2×2×2 k-mesh, spin-polarised): 18 to 19 min each on 32 vCPUs (Intel Xeon).", "PBEsol+U single point, 3 runs (64 atoms, spin-polarised): from 28 s (12 k-points) to 79 s (54 k-points) on 16 vCPUs (Intel Xeon), summing to 2.9 min.", "PBEsol+U search for the lowest filling of the orbitals (64 atoms, 4 k-points, spin-polarised, light settings): 22 s on 16 vCPUs (Intel Xeon).", "PBEsol+U relaxation (64 atoms, 12 k-points, spin-polarised, 6 steps): 89 s on 16 vCPUs (Intel Xeon).", "PBEsol+U single point with band energies, 2 runs (64 atoms, 54 k-points, spin-polarised): 74 s (bands at 29 k-points) and 2.5 min (bands at 38 k-points) on 16 vCPUs.", "PBEsol+U DFPT permittivity and Born charges with their ground state (64 atoms, 18 k-points, further k-points of its own for the field's response, spin-polarised): 5.6 min on 16 vCPUs (AMD EPYC).", "phono3py and FourPhonon, phonon Boltzmann transport with three-phonon scattering and randomly sampled four-phonon processes, after a fit of force constants to given forces (32 atoms, 147 three-phonon q-points): 13 min on 16 vCPUs (AMD EPYC).", "Together these used 87 vCPU-hours."]}}